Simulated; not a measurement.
{"material": "amorphous SiO₂/largely crystalline HfO₂ with an oxide layer of 75% Pb and 25% V", "family": "dipole layers between amorphous silica and largely crystalline hafnia", "design": {"dopant": "Pb", "codopant": "V", "share": 25}, "added_cations_1e14_per_cm2": {"Pb": 5.44, "V": 1.81}, "method": "Learned potentials made this structure. NEP89 quenched the two films, and PET-MAD relaxed them, and then, with every mass set to 25 u, melted the middle of the stack at 5000 K, held it at 3200 K for 4.5 ps, cooled it to 1400 K in 9 ps and then to 100 K, and relaxed it. r²SCAN at 500 eV (PAW, Γ point, dipole correction) then relaxed it for up to 12 steps, towards 0.12 eV/Å. Atoms tagged 0 stayed where the potentials put them, and those tagged 2 moved as one body. The undoped stacks' and crystalline oxides' values were calculated beforehand in the DFT code, with the same PAW files. A threshold shift is the vacuum step of a blank, which is the same stack with a layer of HfO₂, less this stack's.", "check_against_measurements": "This method missed its check: for six elements, differences between mean shifts were 0.32 V off, where 0.25 was allowed and predicting no change gives 0.44. That supports a large change's direction, and not its size. The other quantities are unchecked. No measured shift was compared for Pb. No measured shift was compared for V.", "limits": "There is no silicon channel, gate metal or fixed charge, and the layer was put at the interface by hand. The potentials have no explicit long-range electrostatics. PET-MAD's energies favour large dipoles more than r²SCAN's do, so it probably exaggerates differences between layers. The slab's free faces can set its gap. The melt's height is fixed by an assumed volume for each oxide, which the added thickness mostly repeats.", "note": "This is one small glass. Its step scatters from glass to glass by 0.6 to 1.2 V, depending on the layer, so only the mean of many is a prediction. A state's shares are as the DFT code divides it among the atoms, and another division would give other shares.", "zero_of_the_shifts": "The blank only adds HfO₂ to HfO₂, which should shift nothing, yet its vacuum step lies 0.26 ± 0.05 V from that of the stack with no layer, for an unknown cause. So the zero of these shifts is unsure by about that much, and those from the blank were mostly more negative than the measured ones.", "threshold_shift_of_all_cells_V": {"mean": -0.784, "standard_error": 0.07, "cells": 127, "mean_from_the_stack_with_no_layer": -0.523}, "r2SCAN": {"vacuum_step_hafnia_less_silica_eV": -0.458, "slab_gap_eV": 1.784, "highest_filled_state_shares": {"O": 0.94, "Si": 0.0, "Hf": 0.06, "Pb": 0.0, "V": 0.0}, "lowest_empty_state_shares": {"O": 0.27, "Si": 0.01, "Hf": 0.01, "Pb": 0.01, "V": 0.7}, "threshold_shift_V": -1.546, "largest_force_left_eV_per_angstrom": 0.897, "dopants": {"Pb": {"effective_coordination_number": 3.96, "oxygen_bond_angstrom": 2.408, "share_of_its_oxygens_on_Si": 0.55, "share_of_its_oxygens_on_Hf": 0.5}, "V": {"effective_coordination_number": 3.83, "oxygen_bond_angstrom": 1.722, "share_of_its_oxygens_on_Si": 0.25, "share_of_its_oxygens_on_Hf": 0.62}}, "Si_O_Si_bridges": 43, "oxygens_on_one_Si": 10, "O_O_bonds": 0}, "structure_from_the_learned_potentials": {"cell_angstrom": [10.5, 10.5, 31.0], "elements": "O O Si O Si Si Si O O O O Si O O O O O O O Si O Si O Si O Si Si O O Si O Si O O O O O Si O O Si O Si Si O O Si O O O O Si Si O O O Si O Si O O O O O O O O Si O Si Si O Hf O O Hf O Hf O O Hf O Hf O O O O O Hf Hf O O Hf O O O O Hf O O Hf O O O O O O O Hf Hf O O O O Hf O Hf O Hf Hf O O Hf Hf Hf O O Hf O O Hf O Hf O O O O Hf O Hf O O O O Pb Pb O Pb O O O Pb O V O O Pb Pb O O O V O", "tags": "0111000110110110100101010110110110111100010001011111101100011000100111012211111112222121122112112121121111221221212222211222112122222111221121211111111111111111111", "positions_angstrom": [[1.367, 3.552, 9.524], [0.995, 2.244, 13.771], [7.018, 4.719, 10.002], [7.005, 5.334, 13.787], [2.68, 0.043, 7.729], [1.785, 3.06, 8.028], [7.221, 2.867, 6.413], [7.724, 7.696, 14.816], [7.915, 1.252, 10.826], [1.906, 1.447, 7.961], [8.781, 9.349, 11.483], [7.343, 6.957, 13.477], [5.672, 4.278, 9.116], [0.407, 7.919, 12.011], [6.229, 5.314, 11.289], [3.459, 10.0, 9.075], [4.606, 4.53, 13.159], [0.466, 3.497, 7.103], [2.461, 7.602, 9.055], [0.121, 6.644, 15.656], [6.526, 1.433, 6.012], [4.394, 8.073, 12.782], [8.234, 2.994, 7.765], [7.479, 10.209, 11.005], [9.153, 5.465, 7.035], [6.113, 4.52, 12.686], [7.936, 2.49, 11.808], [6.089, 9.77, 7.246], [6.198, 10.169, 11.932], [5.262, 6.168, 16.887], [8.081, 5.749, 9.354], [10.388, 9.308, 11.351], [0.038, 2.6, 11.333], [5.876, 3.805, 6.626], [10.452, 8.176, 16.159], [3.416, 6.859, 13.346], [8.068, 3.693, 10.724], [1.018, 3.856, 11.073], [10.291, 7.312, 8.348], [7.688, 7.738, 7.824], [4.943, 3.433, 7.937], [8.922, 2.021, 13.064], [8.811, 6.591, 8.156], [9.366, 3.856, 6.883], [3.839, 0.305, 6.582], [3.87, 8.366, 11.215], [5.399, 0.698, 6.978], [2.348, 3.557, 11.97], [0.319, 5.274, 11.565], [0.146, 6.299, 14.063], [4.094, 9.464, 13.526], [3.738, 5.482, 14.133], [10.235, 6.524, 12.507], [5.242, 8.067, 9.036], [6.663, 5.434, 17.18], [2.536, 4.396, 14.444], [3.756, 8.474, 9.607], [8.5, 3.417, 5.494], [6.584, 8.789, 8.413], [3.605, 1.941, 13.826], [1.655, 6.187, 16.181], [1.533, 9.385, 7.433], [3.312, 3.668, 7.726], [7.314, 9.8, 9.462], [5.488, 7.74, 17.187], [0.505, 9.265, 9.826], [5.182, 1.82, 8.168], [10.475, 1.663, 12.647], [6.579, 2.951, 12.635], [2.443, 3.014, 13.526], [1.046, 8.33, 8.612], [0.372, 0.14, 12.204], [8.263, 9.605, 23.972], [4.765, 0.54, 25.499], [3.919, 5.697, 17.802], [3.444, 6.515, 21.569], [9.785, 3.83, 19.841], [5.77, 2.134, 18.287], [4.474, 1.75, 21.482], [5.315, 0.255, 17.534], [10.268, 8.11, 21.364], [10.01, 5.473, 23.691], [1.258, 4.354, 23.976], [3.013, 0.217, 23.688], [3.011, 5.464, 23.681], [2.119, 4.244, 19.32], [10.013, 0.222, 23.68], [1.612, 1.653, 21.168], [10.14, 2.466, 21.356], [6.512, 6.94, 25.073], [1.26, 0.539, 25.5], [2.972, 8.325, 17.408], [6.133, 8.013, 21.409], [1.258, 2.981, 25.45], [1.29, 6.8, 18.782], [3.252, 10.102, 19.46], [4.757, 2.982, 25.454], [8.238, 10.266, 20.084], [3.01, 2.938, 23.494], [6.807, 6.355, 20.625], [6.53, 2.242, 21.453], [8.259, 5.792, 25.506], [9.451, 6.397, 20.46], [4.757, 9.603, 21.893], [1.142, 4.098, 21.779], [1.304, 9.487, 21.84], [10.011, 8.195, 23.493], [6.511, 8.194, 23.49], [7.909, 4.901, 20.168], [10.012, 6.943, 25.078], [4.762, 5.791, 25.495], [4.142, 4.608, 21.587], [10.013, 2.946, 23.492], [10.496, 2.023, 17.047], [3.012, 6.937, 25.069], [3.012, 8.19, 23.485], [10.013, 1.689, 25.074], [6.513, 0.221, 23.682], [6.512, 1.687, 25.078], [3.041, 0.059, 21.31], [8.254, 9.021, 21.735], [8.263, 0.539, 25.5], [1.262, 9.604, 23.972], [3.012, 1.687, 25.078], [0.66, 5.306, 20.182], [6.602, 9.007, 19.589], [8.261, 8.234, 25.446], [3.052, 3.137, 20.832], [4.761, 8.232, 25.443], [8.264, 2.981, 25.448], [4.761, 4.349, 23.975], [6.512, 5.468, 23.684], [8.262, 4.356, 23.978], [9.49, 5.766, 16.422], [1.365, 6.779, 21.452], [6.415, 3.53, 19.923], [1.264, 8.233, 25.444], [4.763, 9.603, 23.972], [8.373, 1.291, 21.662], [4.806, 9.093, 18.59], [1.264, 5.792, 25.502], [9.91, 9.07, 19.657], [6.507, 2.942, 23.497], [8.634, 0.096, 17.772], [4.123, 0.523, 11.896], [5.319, 0.919, 15.152], [6.646, 1.018, 19.828], [7.991, 4.136, 15.818], [5.941, 7.523, 12.84], [9.785, 1.271, 19.661], [4.312, 7.59, 20.113], [0.716, 9.636, 17.8], [4.924, 6.902, 22.595], [2.476, 6.754, 17.601], [5.213, 2.774, 16.471], [3.964, 2.551, 19.024], [8.073, 7.749, 16.981], [2.809, 3.332, 17.274], [8.178, 3.934, 21.864], [4.631, 5.869, 15.418], [8.615, 6.726, 12.44], [9.228, 1.682, 18.018], [7.854, 2.753, 17.804]]}, "structure_after_r2SCAN": {"cell_angstrom": [10.5, 10.5, 31.0], "elements": "O O Si O Si Si Si O O O O Si O O O O O O O Si O Si O Si O Si Si O O Si O Si O O O O O Si O O Si O Si Si O O Si O O O O Si Si O O O Si O Si O O O O O O O O Si O Si Si O Hf O O Hf O Hf O O Hf O Hf O O O O O Hf Hf O O Hf O O O O Hf O O Hf O O O O O O O Hf Hf O O O O Hf O Hf O Hf Hf O O Hf Hf Hf O O Hf O O Hf O Hf O O O O Hf O Hf O O O O Pb Pb O Pb O O O Pb O V O O Pb Pb O O O V O", "tags": "0111000110110110100101010110110110111100010001011111101100011000100111012211111112222121122112112121121111221221212222211222112122222111221121211111111111111111111", "positions_angstrom": [[1.367, 3.552, 9.524], [1.012, 2.227, 13.75], [7.034, 4.699, 9.984], [7.015, 5.272, 13.737], [2.68, 0.043, 7.729], [1.785, 3.06, 8.028], [7.221, 2.867, 6.413], [7.56, 7.702, 14.778], [8.002, 1.198, 10.832], [1.906, 1.447, 7.961], [8.791, 9.268, 11.459], [7.302, 6.912, 13.449], [5.672, 4.278, 9.116], [0.417, 7.867, 12.037], [6.248, 5.287, 11.264], [3.459, 10.0, 9.075], [4.615, 4.483, 13.1], [0.466, 3.497, 7.103], [2.461, 7.602, 9.055], [-0.153, 6.327, 15.709], [6.526, 1.433, 6.012], [4.389, 8.016, 12.785], [8.234, 2.994, 7.765], [7.518, 10.173, 11.01], [9.153, 5.465, 7.035], [6.122, 4.471, 12.637], [7.962, 2.466, 11.777], [6.089, 9.77, 7.246], [6.258, 10.152, 11.964], [4.914, 5.821, 17.066], [8.081, 5.749, 9.354], [10.4, 9.26, 11.368], [0.061, 2.547, 11.316], [5.876, 3.805, 6.626], [10.114, 7.833, 16.216], [3.499, 6.806, 13.497], [8.082, 3.648, 10.665], [0.989, 3.845, 11.062], [10.291, 7.312, 8.348], [7.688, 7.738, 7.824], [4.943, 3.433, 7.937], [8.934, 2.048, 13.06], [8.811, 6.591, 8.156], [9.366, 3.856, 6.883], [3.839, 0.305, 6.582], [3.84, 8.296, 11.216], [5.399, 0.698, 6.978], [2.341, 3.581, 11.922], [0.274, 5.243, 11.562], [0.122, 6.166, 14.093], [4.085, 9.439, 13.477], [3.802, 5.365, 14.172], [10.223, 6.474, 12.551], [5.242, 8.067, 9.036], [6.314, 5.13, 17.603], [2.553, 4.313, 14.418], [3.756, 8.474, 9.607], [8.5, 3.417, 5.494], [6.584, 8.789, 8.413], [3.603, 1.865, 13.612], [1.205, 5.706, 16.486], [1.533, 9.385, 7.433], [3.312, 3.668, 7.726], [7.314, 9.8, 9.462], [5.029, 7.427, 17.2], [0.505, 9.265, 9.826], [5.182, 1.82, 8.168], [10.472, 1.634, 12.649], [6.576, 2.904, 12.554], [2.459, 2.972, 13.436], [1.046, 8.33, 8.612], [0.35, 0.098, 12.228], [7.358, 9.344, 23.745], [3.86, 0.279, 25.272], [3.505, 5.277, 17.719], [2.512, 6.148, 21.312], [8.961, 3.684, 19.516], [4.76, 1.859, 18.231], [3.552, 1.493, 21.279], [4.46, -0.032, 17.354], [9.374, 7.887, 21.173], [9.105, 5.212, 23.464], [0.354, 4.092, 23.749], [2.108, -0.044, 23.461], [2.106, 5.203, 23.454], [1.638, 4.641, 19.446], [9.108, -0.039, 23.453], [0.703, 1.423, 20.898], [9.197, 2.292, 21.052], [5.608, 6.679, 24.846], [0.356, 0.278, 25.274], [2.442, 7.889, 17.328], [5.256, 7.705, 21.235], [0.353, 2.72, 25.223], [0.542, 6.807, 18.732], [2.416, 9.791, 19.256], [3.853, 2.721, 25.227], [7.334, 10.018, 19.898], [2.106, 2.677, 23.267], [5.947, 6.06, 20.444], [5.709, 2.044, 21.259], [7.355, 5.531, 25.28], [8.574, 6.227, 20.166], [3.848, 9.3, 21.65], [0.228, 3.857, 21.514], [0.424, 9.246, 21.618], [9.106, 7.934, 23.266], [5.607, 7.932, 23.262], [6.999, 4.709, 19.749], [9.108, 6.682, 24.851], [3.857, 5.53, 25.268], [3.374, 4.266, 21.515], [9.108, 2.685, 23.266], [9.281, 1.7, 16.532], [2.108, 6.676, 24.842], [2.107, 7.929, 23.258], [9.108, 1.428, 24.847], [5.609, -0.04, 23.455], [5.608, 1.426, 24.851], [2.156, -0.19, 21.102], [7.365, 8.764, 21.551], [7.358, 0.278, 25.273], [0.357, 9.343, 23.744], [2.107, 1.426, 24.851], [-0.214, 5.176, 19.959], [5.768, 8.715, 19.465], [7.356, 7.973, 25.219], [2.187, 2.898, 20.714], [3.856, 7.971, 25.216], [7.359, 2.72, 25.221], [3.856, 4.088, 23.748], [5.608, 5.207, 23.457], [7.357, 4.095, 23.751], [9.115, 5.407, 16.229], [0.422, 6.51, 21.358], [5.526, 3.258, 19.679], [0.359, 7.972, 25.217], [3.858, 9.342, 23.745], [7.523, 1.032, 21.431], [4.069, 8.81, 18.395], [0.359, 5.53, 25.275], [9.066, 8.934, 19.513], [5.602, 2.681, 23.27], [7.607, -0.38, 17.564], [4.204, 0.51, 11.802], [4.992, 0.664, 15.182], [5.668, 0.725, 19.712], [7.575, 3.874, 15.79], [5.927, 7.468, 12.745], [8.774, 1.126, 19.296], [3.341, 7.213, 19.782], [0.273, 9.32, 17.914], [4.015, 6.612, 22.293], [2.01, 6.399, 17.927], [4.205, 2.515, 16.403], [2.907, 2.37, 18.868], [7.741, 7.603, 16.951], [2.165, 3.224, 16.864], [7.33, 3.639, 21.531], [4.741, 5.477, 15.475], [8.614, 6.71, 12.46], [8.181, 1.226, 17.648], [6.762, 2.21, 17.452]]}, "run_times": ["melt and quench of 2 cells with the learned potential PET-MAD, 64 runs (163 atoms): 3,244 to 5,828 s each on 4 vCPUs (AMD EPYC, Intel Xeon).", "r²SCAN relaxation, 127 runs (163 atoms): 108 to 819 s each on 16 vCPUs (AMD EPYC, Intel Xeon).", "HSE06 single point, 4 runs (163 atoms): 756 to 891 s each on 16 vCPUs (AMD EPYC)."]}